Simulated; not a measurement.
{"formula": "Ti2CoNiPt2Zn2", "space_group": "P-4m2", "property": "plasma frequency and Fermi velocity", "method": {"name": "r²SCAN", "program": "The DFT code and BoltzTraP2 26.3.1", "known_error": "In our tests on 28 metals, its plasma frequencies missed the measured ones by 13% in the median and were mostly too high, most of all in the magnets Fe and FeSn, at 1.7 and 2.6 times the measured."}, "notes": ["BoltzTraP2 interpolated the bands from 245 irreducible k-points. The sums over the Fermi surface are at 300 K, without spin–orbit coupling. The plasma frequency is Drude's, unscreened. All electrons are taken to have one mean free path λ, which isn't calculated. Correlations that make electrons heavier are left out.", "These are the figures of the magnetic order that is given, and can change much with that order.", "The remaining notes are on the crystal's structure and ground state.", "r²SCAN can give a metal moments that are too large, or that the real one lacks, and can choose the wrong order."], "values": {"plasma_frequency_eV": 3.65, "rms_fermi_velocity_1e5_m_per_s": 3.78, "resistivity_times_mean_free_path_1e-16_ohm_m2": 14.4, "lowest_plasma_frequency_eV": 3.64, "highest_plasma_frequency_eV": 3.67, "resistivity_times_mean_free_path_along_best_axis_1e-16_ohm_m2": 14.3, "resistivity_times_mean_free_path_along_worst_axis_1e-16_ohm_m2": 14.5}, "structure": {"cell": {"a": 4.264, "c": 6.039}, "sites": [["Ti", "2g", 0, 0.5, 0.2504], ["Co", "1a", 0, 0, 0], ["Ni", "1c", 0.5, 0.5, 0.5], ["Pt", "1b", 0.5, 0.5, 0], ["Pt", "1d", 0, 0, 0.5], ["Zn", "2g", 0, 0.5, 0.7501]], "relaxed_in": "r²SCAN", "starting_structure": "a calculated one from the Open Quantum Materials Database"}, "ground_state": {"method": "r²SCAN", "program": "dft", "energy_above_hull_meV_per_atom": 0, "magnetic_order": "antiferromagnetic"}, "notes_on_the_results": {"notes": ["The plasma frequency is 3.64 eV in the ab plane and 3.67 along c, with a root mean square of 3.65. On their own k-mesh, these sums have 0.49 states per eV and atom at the Fermi level.", "The resistivity times λ is 14.5 × 10⁻¹⁶ Ω m² in the ab plane and 14.3 along c, with a harmonic mean of 14.4."]}, "run_times": {"this_property": ["r²SCAN single point with band energies, 5 runs (16 atoms, 384 k-points, spin-polarised): from 49 s (bands at 245 k-points) to 2.9 min (bands at 320 k-points) on 16 vCPUs, summing to 8.8 min.", "BoltzTraP2, band interpolation and Boltzmann transport, 3 runs (16 atoms, 18 bands): from 6 s (45 irreducible k-points) to 6 s (245 irreducible k-points) on 4 vCPUs (Intel Xeon), summing to 18 s.", "Together these used 2.4 vCPU-hours."]}}